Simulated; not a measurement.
{"material": "CuPd(110) on RuO₂(100) (rutile structure)", "family": "metal films on metallic oxides", "design": {"metal": "CuPd(110)", "substrate": "RuO2(100)"}, "interface": "CuPd(110) on RuO₂(100) (rutile structure)", "metal_structure": "caesium chloride", "model": "A clean film on a clean face, at 0 K. It is strained to a common cell with at least six of its atoms to a layer, and never to a smaller one or a multiple of that, even where the two lattices match, so it usually meets the face at many different sites. The work of adhesion is the work to part them, or twice the metal's surface energy if that is less. The contact angle follows from it by the Young–Dupré equation.", "method": "r²SCAN+rVV10 with PAW at 450 eV, in the DFT code. The learned potential PET-MAD searched for the face's reconstruction and the film's placing, and DFT relaxed the lowest that it found, with the ceramic's lower half held and the film's outer layers rigid. There is no dipole correction. Each material's crystal and surface energy, and an insulator's band edges, were calculated once beforehand, and aren't among this design's timed runs.", "check_against_measurements": {"summary": "No measurement of wetting was found for these crystals, so the values are unchecked. On insulating oxides and halides, the same method's changes were 0.73 J/m² off, against 0.84 for predicting none.", "properties": {}}, "warnings": ["The film is perfectly ordered, and none of its elements is let gather at a face. Its contact angle is only formal."], "caution": "Some of these results are doubtful; see the notes after them.", "work_of_adhesion_J_per_m2": 1.68, "work_to_part_J_per_m2": 1.68, "work_to_part_before_sides_relax_J_per_m2": 2.28, "work_to_part_by_PET_MAD_J_per_m2": 1.25, "given_back_as_sides_relax_J_per_m2": {"film": 0.1, "ceramic": 0.5}, "contact_angle_degrees": 98, "metal_surface_energy_J_per_m2": 1.95, "ceramic_surface_energy_mean_of_both_faces_J_per_m2": 2.04, "first_layer_above_highest_ceramic_atom_angstrom": 1.54, "first_layer_to_nearest_ceramic_atom": {"Cu–O": {"least_angstrom": 1.83, "mean_angstrom": 2.14, "film_atoms": 8, "film_atoms_near_the_least": 7, "near_means_within_angstrom": 0.35}, "Cu–Ru": {"least_angstrom": 2.57, "mean_angstrom": 2.9, "film_atoms": 8, "film_atoms_near_the_least": 4, "near_means_within_angstrom": 0.35}, "Pd–O": {"least_angstrom": 1.99, "mean_angstrom": 2.38, "film_atoms": 8, "film_atoms_near_the_least": 4, "near_means_within_angstrom": 0.35}, "Pd–Ru": {"least_angstrom": 2.67, "mean_angstrom": 2.99, "film_atoms": 8, "film_atoms_near_the_least": 5, "near_means_within_angstrom": 0.35}}, "in_the_top_angstrom_of_a_cell_of_the_bare_face": "1 O and 1 Ru", "area_angstrom2": 97.1, "film_principal_strains": [0.0263, -0.0499], "angle_as_laid_between_film_shortest_in_plane_bond_and_face_shortest_repeat_degrees": 25.6, "k_mesh": [3, 3, 1], "crystals": ["RuO₂ is indexed in P42/mnm, with a = 4.467 Å, c = 3.104 Å, as DFT relaxed it. It started from the Crystallography Open Database's entry 9007541, which PET-MAD relaxed first.", "CuPd is indexed in Pm-3m, with a = 2.966 Å, as DFT relaxed it. It started from the Crystallography Open Database's entry 9008813, which PET-MAD relaxed first."], "structure_relaxed_by_PET_MAD": {"cell_angstrom": [[-8.934, 3.104, 0.0], [-4.467, -9.311, 0.0], [0.0, 0.0, 27.667]], "elements": ["O", "O", "O", "O", "O", "O", "O", "Ru", "Ru", "Ru", "Ru", "Ru", "Ru", "Ru", "O", "O", "O", "O", "O", "O", "O", "O", "O", "O", "O", "O", "O", "O", "Ru", "Ru", "Ru", "Ru", "Ru", "Ru", "Ru", "O", "O", "O", "O", "O", "O", "O", "O", "O", "O", "O", "O", "O", "O", "Ru", "Ru", "Ru", "Ru", "Ru", "Ru", "Ru", "O", "O", "O", "O", "O", "O", "O", "O", "O", "O", "O", "O", "O", "O", "Ru", "Ru", "Ru", "Ru", "Ru", "Ru", "Ru", "O", "O", "O", "O", "O", "O", "O", "Pd", "Pd", "Pd", "Pd", "Pd", "Pd", "Pd", "Pd", "Cu", "Cu", "Cu", "Cu", "Cu", "Cu", "Cu", "Cu", "Pd", "Pd", "Pd", "Pd", "Pd", "Pd", "Pd", "Pd", "Cu", "Cu", "Cu", "Cu", "Cu", "Cu", "Cu", "Cu", "Pd", "Pd", "Pd", "Pd", "Pd", "Pd", "Pd", "Pd", "Cu", "Cu", "Cu", "Cu", "Cu", "Cu", "Cu", "Cu", "Pd", "Pd", "Pd", "Pd", "Pd", "Pd", "Pd", "Pd", "Cu", "Cu", "Cu", "Cu", "Cu", "Cu", "Cu", "Cu"], "positions_angstrom": [[-7.319, -6.206, 5.5], [-11.786, -6.206, 5.5], [-7.319, -3.102, 5.5], [-11.786, -3.102, 5.5], [-2.852, 0.001, 5.5], [-7.319, 0.001, 5.5], [-2.852, -3.102, 5.5], [-6.775, -4.654, 6.453], [-11.242, -4.654, 6.453], [-6.775, -1.551, 6.453], [-2.308, -4.654, 6.453], [-6.775, -7.758, 6.453], [-6.775, 1.553, 6.453], [-2.308, -1.551, 6.453], [-5.794, -6.207, 7.292], [-10.261, -6.207, 7.292], [-5.794, -3.103, 7.292], [-10.261, -3.103, 7.292], [-1.327, 0.001, 7.292], [-5.794, 0.001, 7.292], [-10.261, 0.001, 7.292], [-8.065, -4.655, 7.823], [-12.532, -4.655, 7.823], [-8.065, -1.552, 7.823], [-3.598, -4.655, 7.823], [-8.065, -7.759, 7.823], [-8.065, 1.552, 7.823], [-3.598, -1.552, 7.823], [-4.467, -6.207, 8.686], [-8.934, -6.207, 8.686], [-4.467, -3.104, 8.686], [-8.934, -3.104, 8.686], [-4.467, -9.311, 8.686], [-4.467, 0.0, 8.686], [-8.934, 0.0, 8.686], [-5.336, -4.656, 9.564], [-9.803, -4.656, 9.564], [-5.336, -1.552, 9.564], [-9.803, -1.552, 9.564], [-5.336, -7.76, 9.564], [-5.336, 1.552, 9.564], [-0.869, -1.552, 9.564], [-7.581, -6.216, 10.095], [-12.06, -6.209, 10.1], [-7.581, -3.113, 10.088], [-3.123, -6.21, 10.101], [-3.117, -0.004, 10.104], [-7.589, 0.007, 10.097], [-3.111, -3.095, 10.096], [-6.689, -4.663, 10.955], [-11.171, -4.662, 10.968], [-6.69, -1.553, 10.943], [-2.223, -4.651, 10.954], [-6.691, -7.769, 10.972], [-6.704, 1.559, 10.973], [-2.216, -1.545, 10.974], [-5.797, -6.219, 11.779], [-10.271, -6.197, 11.789], [-5.805, -3.099, 11.778], [-10.282, -3.116, 11.786], [-1.351, 0.003, 11.855], [-5.82, -0.008, 11.79], [-10.258, 0.012, 11.78], [-8.0, -4.674, 12.408], [-12.502, -4.678, 12.438], [-8.025, -1.573, 12.347], [-3.558, -4.641, 12.369], [-8.04, -7.769, 12.402], [-8.032, 1.58, 12.437], [-3.543, -1.552, 12.425], [-4.492, -6.187, 13.152], [-8.97, -6.216, 13.19], [-4.511, -3.106, 13.173], [-8.951, -3.115, 13.144], [-0.045, 0.0, 13.262], [-4.506, -0.008, 13.182], [-8.944, -0.033, 13.154], [-5.384, -4.67, 13.943], [-9.838, -4.607, 14.106], [-5.433, -1.549, 14.075], [-9.869, -1.567, 13.904], [-5.456, -7.669, 14.14], [-5.415, 1.547, 13.936], [-9.81, 1.453, 14.178], [-17.201, -6.414, 15.826], [-11.24, -10.128, 15.744], [-19.484, -11.115, 15.839], [-13.998, -10.563, 15.861], [-13.297, -14.784, 15.816], [-16.725, -10.832, 15.778], [-16.253, -15.207, 15.816], [-14.498, -6.185, 15.978], [-10.121, -7.78, 15.76], [-12.876, -8.195, 15.606], [-12.285, -12.423, 15.757], [-15.672, -8.476, 15.522], [-15.189, -12.926, 15.617], [-18.265, -8.733, 15.718], [-17.793, -13.177, 15.681], [-20.491, -13.472, 15.32], [-8.586, -7.542, 17.82], [-11.456, -8.012, 17.857], [-10.837, -12.215, 17.902], [-14.232, -8.385, 17.86], [-13.685, -12.653, 17.899], [-16.973, -8.744, 17.865], [-16.457, -13.028, 17.861], [-19.254, -13.395, 17.849], [-9.735, -9.904, 17.906], [-12.551, -10.334, 17.936], [-11.945, -14.551, 17.945], [-15.356, -10.728, 17.974], [-14.787, -15.004, 17.938], [-18.1, -11.088, 17.96], [-13.078, -6.058, 18.013], [-15.9, -6.443, 18.016], [-17.331, -6.289, 20.069], [-11.188, -9.781, 20.069], [-19.564, -10.945, 20.069], [-13.98, -10.169, 20.069], [-13.422, -14.436, 20.069], [-16.772, -10.557, 20.069], [-16.214, -14.824, 20.069], [-14.539, -5.901, 20.069], [-10.072, -7.453, 20.069], [-12.864, -7.841, 20.069], [-12.305, -12.108, 20.069], [-15.655, -8.229, 20.069], [-15.097, -12.496, 20.069], [-18.447, -8.617, 20.069], [-17.889, -12.884, 20.069], [-20.681, -13.272, 20.069], [-8.676, -7.259, 22.167], [-11.468, -7.647, 22.167], [-10.909, -11.914, 22.167], [-14.26, -8.035, 22.167], [-13.701, -12.302, 22.167], [-17.051, -8.423, 22.167], [-16.493, -12.69, 22.167], [-19.285, -13.078, 22.167], [-9.792, -9.587, 22.167], [-12.584, -9.975, 22.167], [-12.026, -14.242, 22.167], [-15.376, -10.363, 22.167], [-14.818, -14.63, 22.167], [-18.168, -10.751, 22.167], [-13.143, -5.707, 22.167], [-15.935, -6.095, 22.167]]}, "structure_relaxed_by_DFT": {"cell_angstrom": [[-8.934, 3.104, 0.0], [-4.467, -9.311, 0.0], [0.0, 0.0, 27.667]], "elements": ["O", "O", "O", "O", "O", "O", "O", "Ru", "Ru", "Ru", "Ru", "Ru", "Ru", "Ru", "O", "O", "O", "O", "O", "O", "O", "O", "O", "O", "O", "O", "O", "O", "Ru", "Ru", "Ru", "Ru", "Ru", "Ru", "Ru", "O", "O", "O", "O", "O", "O", "O", "O", "O", "O", "O", "O", "O", "O", "Ru", "Ru", "Ru", "Ru", "Ru", "Ru", "Ru", "O", "O", "O", "O", "O", "O", "O", "O", "O", "O", "O", "O", "O", "O", "Ru", "Ru", "Ru", "Ru", "Ru", "Ru", "Ru", "O", "O", "O", "O", "O", "O", "O", "Pd", "Pd", "Pd", "Pd", "Pd", "Pd", "Pd", "Pd", "Cu", "Cu", "Cu", "Cu", "Cu", "Cu", "Cu", "Cu", "Pd", "Pd", "Pd", "Pd", "Pd", "Pd", "Pd", "Pd", "Cu", "Cu", "Cu", "Cu", "Cu", "Cu", "Cu", "Cu", "Pd", "Pd", "Pd", "Pd", "Pd", "Pd", "Pd", "Pd", "Cu", "Cu", "Cu", "Cu", "Cu", "Cu", "Cu", "Cu", "Pd", "Pd", "Pd", "Pd", "Pd", "Pd", "Pd", "Pd", "Cu", "Cu", "Cu", "Cu", "Cu", "Cu", "Cu", "Cu"], "positions_angstrom": [[-7.319, -6.206, 5.5], [-11.786, -6.206, 5.5], [-7.319, -3.102, 5.5], [-11.786, -3.102, 5.5], [-2.852, 0.001, 5.5], [-7.319, 0.001, 5.5], [-2.852, -3.102, 5.5], [-6.775, -4.654, 6.453], [-11.242, -4.654, 6.453], [-6.775, -1.551, 6.453], [-2.308, -4.654, 6.453], [-6.775, -7.758, 6.453], [-6.775, 1.553, 6.453], [-2.308, -1.551, 6.453], [-5.794, -6.207, 7.292], [-10.261, -6.207, 7.292], [-5.794, -3.103, 7.292], [-10.261, -3.103, 7.292], [-1.327, 0.001, 7.292], [-5.794, 0.001, 7.292], [-10.261, 0.001, 7.292], [-8.065, -4.655, 7.823], [-12.532, -4.655, 7.823], [-8.065, -1.552, 7.823], [-3.598, -4.655, 7.823], [-8.065, -7.759, 7.823], [-8.065, 1.552, 7.823], [-3.598, -1.552, 7.823], [-4.467, -6.207, 8.686], [-8.934, -6.207, 8.686], [-4.467, -3.104, 8.686], [-8.934, -3.104, 8.686], [-4.467, -9.311, 8.686], [-4.467, 0.0, 8.686], [-8.934, 0.0, 8.686], [-5.336, -4.656, 9.564], [-9.803, -4.656, 9.564], [-5.336, -1.552, 9.564], [-9.803, -1.552, 9.564], [-5.336, -7.76, 9.564], [-5.336, 1.552, 9.564], [-0.869, -1.552, 9.564], [-7.584, -6.216, 10.082], [-12.064, -6.206, 10.086], [-7.584, -3.111, 10.072], [-3.126, -6.201, 10.087], [-3.117, -0.003, 10.09], [-7.597, 0.003, 10.09], [-3.109, -3.092, 10.082], [-6.692, -4.66, 10.938], [-11.179, -4.654, 10.951], [-6.701, -1.555, 10.94], [-2.222, -4.65, 10.946], [-6.689, -7.766, 10.955], [-6.713, 1.558, 10.958], [-2.209, -1.543, 10.956], [-5.795, -6.218, 11.742], [-10.27, -6.192, 11.742], [-5.8, -3.098, 11.736], [-10.277, -3.11, 11.756], [-1.328, 0.006, 11.809], [-5.813, -0.009, 11.754], [-10.245, 0.006, 11.751], [-7.983, -4.669, 12.373], [-12.479, -4.663, 12.403], [-8.013, -1.589, 12.352], [-3.541, -4.628, 12.359], [-8.01, -7.764, 12.391], [-8.003, 1.584, 12.418], [-3.503, -1.55, 12.396], [-4.491, -6.17, 13.119], [-8.973, -6.205, 13.131], [-4.509, -3.091, 13.142], [-8.959, -3.147, 13.157], [-0.03, 0.019, 13.239], [-4.49, -0.019, 13.143], [-8.937, -0.041, 13.129], [-5.46, -4.646, 13.811], [-9.944, -4.648, 14.054], [-5.501, -1.543, 13.981], [-9.907, -1.577, 13.845], [-5.474, -7.655, 14.077], [-5.397, 1.548, 13.86], [-9.821, 1.467, 14.094], [-17.182, -6.334, 15.713], [-11.192, -10.007, 15.655], [-19.44, -11.016, 15.718], [-13.969, -10.488, 15.756], [-13.259, -14.648, 15.713], [-16.711, -10.743, 15.654], [-16.235, -15.136, 15.611], [-14.484, -6.107, 15.87], [-10.056, -7.67, 15.681], [-12.875, -8.117, 15.544], [-12.246, -12.311, 15.626], [-15.646, -8.398, 15.442], [-15.18, -12.824, 15.557], [-18.237, -8.644, 15.61], [-17.775, -13.103, 15.616], [-20.463, -13.384, 15.339], [-8.566, -7.413, 17.729], [-11.415, -7.889, 17.747], [-10.81, -12.091, 17.778], [-14.199, -8.256, 17.761], [-13.644, -12.543, 17.778], [-16.946, -8.63, 17.741], [-16.42, -12.894, 17.767], [-19.211, -13.277, 17.764], [-9.705, -9.777, 17.788], [-12.526, -10.202, 17.809], [-11.905, -14.429, 17.822], [-15.319, -10.596, 17.847], [-14.782, -14.873, 17.782], [-18.078, -10.968, 17.826], [-13.025, -5.923, 17.86], [-15.876, -6.312, 17.891], [-17.282, -6.268, 19.94], [-11.14, -9.759, 19.94], [-19.515, -10.923, 19.94], [-13.932, -10.147, 19.94], [-13.373, -14.415, 19.94], [-16.723, -10.535, 19.94], [-16.165, -14.803, 19.94], [-14.49, -5.88, 19.94], [-10.023, -7.432, 19.94], [-12.815, -7.82, 19.94], [-12.256, -12.087, 19.94], [-15.606, -8.208, 19.94], [-15.048, -12.475, 19.94], [-18.398, -8.596, 19.94], [-17.84, -12.863, 19.94], [-20.632, -13.251, 19.94], [-8.627, -7.238, 22.037], [-11.419, -7.626, 22.037], [-10.86, -11.893, 22.037], [-14.211, -8.014, 22.037], [-13.652, -12.281, 22.037], [-17.002, -8.402, 22.037], [-16.444, -12.669, 22.037], [-19.236, -13.057, 22.037], [-9.744, -9.565, 22.037], [-12.536, -9.953, 22.037], [-11.977, -14.221, 22.037], [-15.327, -10.341, 22.037], [-14.769, -14.609, 22.037], [-18.119, -10.729, 22.037], [-13.094, -5.686, 22.037], [-15.886, -6.074, 22.037]]}, "notes_on_the_results": {"known_limit": "There is no Hubbard U, and no spin unless the metal is a magnet, so the oxide's metal ions at the cut face may be poorly described. "}, "run_times": ["search of a film's placings with PET-MAD (148 atoms): 168 s on 16 vCPUs (AMD EPYC).", "r²SCAN+rVV10 relaxation of a slab, 5 runs (64 to 148 atoms): 60 to 888 s each on 16 vCPUs (AMD EPYC, Intel Xeon)."]}